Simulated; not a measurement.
{"title": "A matched pair for the selective deposition of Mo: MoF₆, with aniline as the inhibitor, on TiN(100) and on Al₂O₃", "precursor": "MoF₆ [molybdenum hexafluoride]", "inhibitor": "aniline", "co-reactant": "H₂ [hydrogen]", "series": ["Selective deposition: each precursor, after aniline, on two surfaces. The first is bare TiN(100), and the second is amorphous Al₂O₃ with 7.2 OH per nm²", "Selective deposition: MoF₆ [molybdenum hexafluoride], after each inhibitor, on two surfaces. The first is bare TiN(100), and the second is amorphous Al₂O₃ with 7.2 OH per nm²"], "method": "Plane-wave PAW DFT, on periodic slabs. Learned potentials quenched any glass and proposed the poses and paths, and r²SCAN+rVV10 refined the lowest, so it gives the structures, bond lengths and charges. The other functionals' energies are single points on those structures, with hybrids only where the slab has a gap. A lower pose or path may exist, and only a few sorts of first reaction were searched. On a layer those were up to three sorts at what is left of the surface, and one attack on the inhibitor.", "known_errors": "Such calculations failed our test of whether they predict a measured selectivity. A kinetic rule, which we fixed beforehand, turned their energies into a call of growth on one surface, on the other, or with no selectivity. It was right for 22 of 50 published cases (44%), where always saying “no selectivity” is right for 25. Of the 25 selective cases it got 6 and had 3 backwards, and it called 9 of the other 25 selective. Where all the functionals agreed it was right for 19 of 38. On 24 further cases it got 11, as does that same guess. This tests the slabs, the energies and that rule together, and says nothing of any one energy's accuracy. The simpler comparisons of rates that are given here weren't tested themselves, and neither they nor the methods' agreement should be read as a forecast of whether or where a film grows. Each surface is one small, ideal patch, which is taken to stay as it is. A rate is that of the most reactive site that was found, however scarce, so a face with few such sites can seem as reactive as one with many. Steps, grain boundaries, dirt, later reactions, the precursor's decomposition in the gas and the growth of nuclei are left out, so a ratio of first steps' rates isn't a film's selectivity. This method's transition states missed our check against measurements: r²SCAN+rVV10 put 18 of 19, mostly of small molecules on silicon and metals, lower against the gas than experiments do, and was off by 0.38 eV on average (76% of their mean size, or 3.7 decades in a rate at 250 °C), and rev-vdW-DF2 by 0.30 eV (59%). A second check judged r²SCAN+rVV10's mean errors by pass marks that we fixed beforehand. Its measurements are mostly of small molecules, and its desorptions mostly of weakly bound ones, near 200 K. The 55 free-energy barriers to desorption from metals were 22% off, mostly too high, which passes, but is no better than guessing one value for all (rev-vdW-DF2 was 30% off, mostly too low, and misses). Without Au and Ag r²SCAN+rVV10's error is 32%, which would miss. The 31 on bare oxides and graphite were 18% off, which passes (rev-vdW-DF2 was 29% off, and misses). The 20 prefactors of desorption were 1.5 decades off, mostly too high, which only just passes, but is no better than guessing one value for all. The 16 free-energy barriers to a first reaction on metals were 26% off, mostly too low, which misses (rev-vdW-DF2 was 26% off, mostly too low, and misses). The 14 free-energy barriers to a layer's decomposition on metals were 51% off, mostly too high, which misses, and is no better than guessing one value for all (rev-vdW-DF2 was 50% off, and misses). The worst was four times too high, in a perfect layer that left its fragments no free site, and 3 more layers gave no value. The 10 chances that a precursor reacts at a collision were 4.2 decades off, too high in 8, which misses, and is no better than guessing one value for all (rev-vdW-DF2 was 4.0 decades off, too high in 8, and misses). About half of those references are our estimates from the dose that saturates a face, whereas the calculation is for its best site. The 12 chances that H₂ or CH₄ reacts at a collision with a metal were 1.6 decades off, too high in 12, which passes (rev-vdW-DF2 was 1.0 decades off, too high in 10, and passes). The 43 full layers' densities were 27% off, which misses. On metals the outcome was right for 42 of 43 molecules that react on heating, and 18 of 27 that leave whole, which misses. Another 5 of its slowest cases hadn't ended. No rate was checked for a precursor of Mo, Ru or Hf, on a native oxide, or for any precursor on a layer. The Al₂O₃ slab isn't in its lowest form. The values here count from the slab as it was prepared, unless they say otherwise.", "definitions": "Energies are electronic ones, in eV, with no zero-point term. A binding energy, a top and a reaction energy count from the surface and the molecule apart, and are negative where they lie lower. A reaction's top is its highest saddle, or what stands in for one, and its products may lie higher still. Its barrier is that top above the whole molecule's bound state, as it's given. No barrier was searched between that state and the gas or a path's start, so the desorption barrier is taken as the binding's size. A reaction's values are those of the site where its path was followed, and its product may lie lower at another. A table of the fastest reaction's rates takes each method's own fastest at each temperature. But on a layer each reaction's way in from the gas was followed too, and gives the top where it's the harder step. A layer's loss counts from the intact layer, with any co-reactant apart. It's that of one of the better-held molecules, so a weaker one may go sooner, and the last ones later. A method that has no value for it is given r²SCAN+rVV10's in the fates. Those and the uptakes are a freshly dosed layer's, before any co-reactant. A star marks what is bound to the surface, and ·H a molecule or ligand that has taken up a hydrogen.", "rates": {"about": "Rates are by transition-state theory, from each named method's energies on r²SCAN+rVV10's structures, with a value for each temperature. The spread is the range of the methods' logarithms. rev-vdW-DF2 and optB88-vdW are close kin, so their agreement shows little. Gases are ideal, with their translation, rigid rotation, symmetry number and spin. Calculated vibrations are r²SCAN+rVV10's harmonic ones, of the whole molecule and of the surface's light atoms that it engages. A small imaginary one counts as real, and any under 50 cm⁻¹ is raised to that. Vibrations from the clean face are r²SCAN+rVV10's harmonic ones for the same sort of state without the inhibitor, so they leave out any entropy that crowding takes. Estimated vibrations come from a rule of ours, which turns a gas's rigid motions into soft vibrations and is fitted to calculated ones, so their prefactors are only typical ones. On 919 calculated states, most of them outside that fit, it misses the free energy's thermal part by 12% on average (about 13-fold in a rate at 280 °C), and by far more with bulky ligands, so it's shifted to match a like calculated state where there is one. Every site is taken to cover 0.2 nm², to match the calculated one, to ignore its neighbours and to trap each molecule that strikes it while it's empty. Desorption follows from that by detailed balance. “At once” marks a constant over kT/h, about 10¹³ s⁻¹, where this theory fails and no spread is given. A reaction's rate is how fast an unreacted site is converted for good, if that were its only reaction. A product can fall back until its by-product leaves, or until a further step uses it up, which is assumed to take a second. Only the time that a site spends unreacted is counted, unless a reaction's note says otherwise, so a rate can exceed that step's. A layer's group that leaves as a molecule counts as lost only once it's in the gas. An H atom that splits off an arriving molecule on a metal is assumed not to return. The rate includes the wait for a molecule, so it can't exceed the collisions, and methods that all reach that limit may still differ on the barrier. Tunnelling, other conformers and a weakly bound molecule's free gliding are left out, so the spread isn't the whole error. These are single steps on an ideal face, and not rates of growth.", "celsius": [250, 400, 550], "pressures_Pa": {"inhibitor": 100, "co-reactant": 100}}, "surfaces": {"TiN(100)": {"is": "bare TiN(100)", "work_function_eV": {"r²SCAN+rVV10": 2.79}}, "Al₂O₃": {"is": "amorphous Al₂O₃ with 7.2 OH per nm²", "note": "This is one patch of 1.1 nm² of one glass, whose sites differ from each other and from other patches'.", "slab's_band_edges_from_the_vacuum_eV": {"r²SCAN+rVV10": {"highest_filled": -6.72, "lowest_empty": -2.14}, "HSE06-D3(BJ)": {"highest_filled": -7.6, "lowest_empty": -1.92}}}}, "precursor_on_the_clean_surfaces": {"TiN(100)": {"cell": "1.16 nm², 104 atoms before the gas, 3×3 k-points and 570 eV", "whole_molecule": {"held_by": "4 bonds between its F and the face's Ti and 1 bond between its Mo and the face's N", "shortest_distances_Å": {"its F to the face's Ti": 1.97, "its Mo to the face's N": 2.38}, "its_most_stretched_bond": "Mo–F, by 14%", "bader_charge_of_the_bound_molecule_e": -1.62, "binding_energy_eV": {"r²SCAN+rVV10": -5.4, "rev-vdW-DF2": -4.06, "optB88-vdW": -4.42, "spread": "1.34 eV (25%)"}, "vibrations": "calculated", "desorption": {"log10_prefactor_per_second_at_400_C": 17.2, "log10_rate_constant_per_second": {"r²SCAN+rVV10": [-33.7, -22.3, -15.2], "rev-vdW-DF2": [-20.8, -12.3, -7.0], "optB88-vdW": [-24.2, -15.0, -9.1], "spread": [12.9, 8.2]}}}, "fastest_reaction_by_r²SCAN+rVV10_at_400_C": {"equation": "MoF₆ → MoF₅* + F*", "sort": "scission of its Mo–F bond", "lengths_at_its_top_Å": {"Mo–F, parting": 2.56}, "bader_charge_of_the_gas's_atoms_at_its_end_e": -2.02, "reaction_energy_eV": {"r²SCAN+rVV10": -7.09, "rev-vdW-DF2": -5.76, "optB88-vdW": -6.13, "spread": "1.33 eV (19%)"}, "vibrations": "calculated", "log10_prefactor_per_second_at_400_C": 12.6}}}, "inhibitor_on_the_clean_surfaces": {"TiN(100)": {"cell": "1.16 nm², 104 atoms before the gas, 3×3 k-points and 510 eV", "whole_molecule": {"held_by": "1 bond between its N and the face's Ti", "shortest_distances_Å": {"its N to the face's Ti": 2.37}, "bader_charge_of_the_bound_molecule_e": -0.05, "binding_energy_eV": {"r²SCAN+rVV10": -1.35, "rev-vdW-DF2": -1.16, "optB88-vdW": -1.31, "spread": "0.19 eV (14%)"}, "vibrations": "calculated", "desorption": {"log10_prefactor_per_second_at_400_C": 17.4, "log10_rate_constant_per_second": {"r²SCAN+rVV10": [8.3, 9.9], "rev-vdW-DF2": [7.5, 9.7, 11.1], "optB88-vdW": [6.0, 8.6, 10.2]}}}, "fastest_reaction_by_r²SCAN+rVV10_at_400_C": {"equation": "aniline → NHPh* + H*, by N–H scission, with the H going to the face's N", "doubts": ["Some of these results are doubtful; see the notes after them."], "sort": "scission of its N–H bond at the face's N", "lengths_at_its_top_Å": {"N–H, parting": 1.37, "H–N, forming": 1.25}, "bader_charge_of_the_gas's_atoms_at_its_end_e": -0.31, "reaction_energy_eV": {"r²SCAN+rVV10": -0.71, "rev-vdW-DF2": -0.42, "optB88-vdW": -0.57, "spread": "0.29 eV (41%)"}, "vibrations": "calculated and estimated", "log10_prefactor_per_second_at_400_C": 12.8, "notes_on_the_results": {"doubts": ["By r²SCAN+rVV10 at 400 °C its H could return within a second, so its rate holds only if that H is carried off."]}}, "other_reactions": [{"equation": "aniline → C₆H₆N* + H*, by C–H scission, on the face's metal atoms", "doubts": ["Some of these results are doubtful; see the notes after them."], "r²SCAN+rVV10": {"reaction_energy_eV": -0.55}, "notes_on_the_results": {"doubts": ["Its reaction energy is that of a lower form of the product, to which no way was calculated."]}}, {"equation": "aniline → C₆H₆N* + H*, by C–H scission, with the H going to the face's N", "r²SCAN+rVV10": {"reaction_energy_eV": -0.03}, "notes_on_the_results": {"doubts": ["At 400 °C its product mostly falls back."]}}]}, "Al₂O₃": {"cell": "1.11 nm², 111 atoms before the gas, 1×1 k-points and 540 eV", "whole_molecule": {"held_by": "1 bond between its N and the face's Al", "shortest_distances_Å": {"its N to the face's Al": 2.1}, "its_most_stretched_bond": "N–C, by 3%", "bader_charge_of_the_bound_molecule_e": 0.04, "binding_energy_eV": {"r²SCAN+rVV10": -1.44, "rev-vdW-DF2": -1.32, "optB88-vdW": -1.52, "HSE06-D3(BJ)": -1.51, "ωB97M-V": -1.55, "spread": "0.23 eV (16%)"}, "vibrations": "calculated", "desorption": {"log10_prefactor_per_second_at_400_C": 17.8, "log10_rate_constant_per_second": {"r²SCAN+rVV10": [5.4, 8.2], "rev-vdW-DF2": [6.6, 9.1, 10.7], "optB88-vdW": [4.7, 7.6, 9.5], "HSE06-D3(BJ)": [4.8, 7.7, 9.6], "ωB97M-V": [7.5, 9.3]}}}, "fastest_reaction_by_r²SCAN+rVV10_at_400_C": {"equation": "OH* + aniline → NHPh* + H₂O", "sort": "condensation of its N–H with the face's O–H group", "lengths_at_its_top_Å": {"N–H, parting": 1.31, "H–O, forming": 1.21, "Al–N, forming": 1.96}, "reaction_energy_with_the_by_product_in_the_gas_eV": {"r²SCAN+rVV10": 0.28, "rev-vdW-DF2": 0.31, "optB88-vdW": 0.21, "HSE06-D3(BJ)": 0.16, "ωB97M-V": 0.24, "spread": "0.15 eV (54%)"}, "the_same_with_the_product_settled_to_a_lower_form_which_the_rates_do_not_use_eV": {"r²SCAN+rVV10": 0.14, "rev-vdW-DF2": 0.18, "optB88-vdW": 0.05, "HSE06-D3(BJ)": -0.06, "ωB97M-V": 0.05, "spread": "0.24 eV (171%)"}, "desorption_barrier_of_the_by_product_eV": {"r²SCAN+rVV10": 0.61, "rev-vdW-DF2": 0.57, "optB88-vdW": 0.6, "HSE06-D3(BJ)": 0.6, "ωB97M-V": 0.57, "spread": "0.04 eV (7%)"}, "vibrations": "calculated", "log10_prefactor_per_second_at_400_C": 12.6}, "other_reactions": [{"equation": "aniline → NHPh* + H*, by N–H scission", "r²SCAN+rVV10": {"reaction_energy_eV": -0.71}, "notes_on_the_results": {"doubts": ["At 400 °C its product mostly falls back."]}}]}}, "inhibitor_layers": {"TiN(100)": {"form": "a layer of C₆H₆N from aniline, held by N–Ti bonds (aniline → C₆H₆N* + ½ H₂)", "doubts": ["Some of these results are doubtful; see the notes after them."], "molecules_in_the_cell": 8, "height_Å": 6.5, "bonds_to_the_face": {"N–Ti": {"for_each_molecule": 1.0, "mean_Å": 1.97}}, "share_of_the_face_hidden_from_above": 0.92, "widest_opening_from_above_Å": 0.9, "widest_opening_with_one_missing_Å": 2.0, "energy_of_adding_the_first_eV": {"r²SCAN+rVV10": -1.27, "optB88-vdW": -1.19}, "loss_by_H₂": {"equation": "C₆H₆N* + H₂ → aniline + H*", "note": "In r²SCAN+rVV10 its top is crossed far faster than this, and the rate is set by the escape of what leaves.", "reaction_energy_with_the_by_product_adsorbed_eV": {"r²SCAN+rVV10": -0.02, "rev-vdW-DF2": 0.06, "optB88-vdW": 0.09, "spread": "0.11 eV"}, "reaction_energy_with_the_by_product_in_the_gas_eV": {"r²SCAN+rVV10": 1.66, "optB88-vdW": 1.86}, "vibrations": "calculated", "log10_rate_per_molecule_per_second": {"r²SCAN+rVV10": [-7.4], "rev-vdW-DF2": [-6.9, -3.4, -1.2], "optB88-vdW": [-9.4, -5.4, -2.8]}}, "notes_on_the_results": {"doubts": ["The program warned of the cell with 4 molecules (density in vacuum).", "The program warned of the cell with 5 molecules (density in vacuum).", "The program warned of the cell with 6 molecules (density in vacuum).", "The program warned of the cell with 7 molecules (density in vacuum).", "The program warned of the cell with 8 molecules (density in vacuum).", "The program warned of the cell with 9 molecules (density in vacuum).", "The program warned of the layer with a hole (density in vacuum)."]}}, "Al₂O₃": {"form": "a layer of C₆H₆N from aniline, held by N–Al bonds, in place of some of the face's OH (aniline + OH* → C₆H₆N* + H₂O)", "molecules_in_the_cell": 5, "bonds_to_the_face": {"N–Al": {"for_each_molecule": 1.4, "mean_Å": 1.93}}, "hydrogen_bonds": {"the face's O–H to its N": {"for_each_molecule": 0.4, "mean_Å": 2.1}}, "share_of_the_face_hidden_from_above": 0.94, "widest_opening_from_above_Å": 1.5, "widest_opening_with_one_missing_Å": 2.7, "face's_protons_left_in_the_cell": {"O–H": 3}, "energy_of_adding_the_first_eV": {"r²SCAN+rVV10": 0.14, "rev-vdW-DF2": 0.19, "optB88-vdW": 0.05, "HSE06-D3(BJ)": -0.06, "ωB97M-V": 0.06, "spread": "0.25 eV (179%)"}, "loss_by_heat": {"equation": "C₆H₆N* + H* → aniline", "doubts": ["Some of these results are doubtful; see the notes after them."], "note": "In r²SCAN+rVV10 its top is crossed far faster than this, and the rate is set by the escape of what leaves.", "reaction_energy_with_the_by_product_adsorbed_eV": {"r²SCAN+rVV10": -0.53, "rev-vdW-DF2": -0.49, "optB88-vdW": -0.52, "HSE06-D3(BJ)": -0.57, "ωB97M-V": -0.64, "spread": "0.15 eV (28%)"}, "reaction_energy_with_the_by_product_in_the_gas_eV": {"r²SCAN+rVV10": 1.11, "rev-vdW-DF2": 1.03, "optB88-vdW": 1.32, "HSE06-D3(BJ)": 1.11, "ωB97M-V": 1.23, "spread": "0.29 eV (26%)"}, "vibrations": "calculated", "log10_rate_per_molecule_per_second": {"r²SCAN+rVV10": [4.2, 7.5, 9.5], "rev-vdW-DF2": [5.4, 10.2], "optB88-vdW": [6.0, 8.3], "HSE06-D3(BJ)": [3.9, 7.2, 9.2], "ωB97M-V": [2.1, 5.8, 8.1]}, "notes_on_the_results": {"doubts": ["The layer is crowded, in that its weakest molecule gains 0.3 eV less than a lone one in r²SCAN+rVV10. Any one molecule's loss can relieve that, so a fast loss may only thin the layer."]}}, "loss_by_H₂": {"equation": "C₆H₆N* + H₂ → aniline + H*", "doubts": ["Some of these results are doubtful; see the notes after them."], "reaction_energy_with_the_by_product_in_the_gas_eV": {"r²SCAN+rVV10": 1.55, "rev-vdW-DF2": 1.4, "optB88-vdW": 1.68, "HSE06-D3(BJ)": 1.52, "ωB97M-V": 1.68, "spread": "0.28 eV (18%)"}, "vibrations": "calculated", "log10_rate_per_molecule_per_second": {"r²SCAN+rVV10": [-12.8, -9.1, -6.8], "rev-vdW-DF2": [-12.7, -9.0, -6.7], "optB88-vdW": [-12.9, -9.2, -6.8], "HSE06-D3(BJ)": [-13.0, -9.3, -6.9], "ωB97M-V": [-14.3, -10.2, -7.7], "spread": [1.2, 1.0]}, "notes_on_the_results": {"doubts": ["The layer is crowded, in that its weakest molecule gains 0.3 eV less than a lone one in r²SCAN+rVV10. Any one molecule's loss can relieve that, so a fast loss may only thin the layer."]}}, "notes_on_the_results": {"doubts": ["At 200 °C, with the inhibitor at 100 Pa and what it gives off at 0.1 Pa, this layer's free energy is about 1.2 eV a cell above that of the clean face, by r²SCAN+rVV10 and a lone molecule's thermal terms. So it would fill only with more of the inhibitor, or less of that gas."]}}}, "precursor_on_a_full_layer": {"TiN(100)": {"cell": "1.78 nm², with 264 atoms in the slab and its layer, 2×2 k-points and a cutoff of 570 eV", "doubts": ["Some of these results are doubtful; see the notes after them."], "whole_molecule": {"held_by": "the charge that it has traded with the surface, with no bond or hydrogen bond, going by distances", "shortest_distances_Å": {"its F to an inhibitor's H": 2.39}, "height_of_its_Mo_above_the_undisturbed_layer's_highest_heavy_atom_Å": 2.8, "bader_charge_of_the_bound_molecule_e": -0.67, "binding_energy_eV": {"r²SCAN+rVV10": -1.12, "rev-vdW-DF2": -0.9, "optB88-vdW": -1.11, "spread": "0.22 eV (20%)"}, "vibrations": "estimated", "desorption": {"log10_prefactor_per_second_at_400_C": 15.3, "log10_rate_constant_per_second": {"r²SCAN+rVV10": [5.9, 8.0, 9.3], "rev-vdW-DF2": [8.0, 9.7, 10.7], "optB88-vdW": [6.0, 8.1, 9.4], "spread": [2.1, 1.7, 1.4]}}}, "notes_on_the_results": {"doubts": ["The whole precursor binds more strongly once it has entered between the inhibitors, which is listed as a reaction.", "The bound precursor is partly or wholly an ion, with no bond to the face or the layer. Such ions repel, so this binding holds only for about one to a cell, and doesn't show that they would fill the sites. No hybrid checked that transfer of charge, which semilocal functionals tend to overstate."]}}}, "precursor_on_a_layer_with_one_molecule_missing": {"TiN(100)": {"cell": "1.78 nm², with 251 atoms in the slab and its layer, 2×2 k-points and a cutoff of 570 eV", "doubts": ["Some of these results are doubtful; see the notes after them."], "whole_molecule": {"held_by": "the charge that it has traded with the surface, with no bond or hydrogen bond, going by distances", "shortest_distances_Å": {"its F to an inhibitor's H": 2.25}, "height_of_its_Mo_above_the_undisturbed_layer's_highest_heavy_atom_Å": 0.3, "bader_charge_of_the_bound_molecule_e": -0.86, "binding_energy_eV": {"r²SCAN+rVV10": -1.53, "rev-vdW-DF2": -1.09, "optB88-vdW": -1.36, "spread": "0.44 eV (29%)"}, "vibrations": "estimated", "desorption": {"log10_prefactor_per_second_at_400_C": 15.3, "log10_rate_constant_per_second": {"r²SCAN+rVV10": [1.9, 4.9, 6.8], "rev-vdW-DF2": [6.2, 8.2, 9.5], "optB88-vdW": [6.2, 7.9]}}}, "notes_on_the_results": {"doubts": ["The whole precursor binds more strongly once it has entered between the inhibitors, which is listed as a reaction.", "The bound precursor is partly or wholly an ion, with no bond to the face or the layer. Such ions repel, so this binding holds only for about one to a cell, and doesn't show that they would fill the sites. No hybrid checked that transfer of charge, which semilocal functionals tend to overstate."]}}, "Al₂O₃": {"note": "These take the layer as given, though r²SCAN+rVV10 doesn't show it to stay at 250 or 400 or 550 °C.", "cell": "1.11 nm², with 155 atoms in the slab and its layer, 1×1 k-points and a cutoff of 570 eV", "doubts": ["Some of these results are doubtful; see the notes after them."], "whole_molecule": {"held_by": "bonding of its F to the face's Al and hydrogen bonding of its F to the face's H", "shortest_distances_Å": {"its F to the face's H": 1.72, "its F to the face's Al": 1.83}, "height_of_its_Mo_above_the_undisturbed_layer's_highest_heavy_atom_Å": -1.5, "bader_charge_of_the_bound_molecule_e": -1.03, "binding_energy_eV": {"r²SCAN+rVV10": -1.32, "optB88-vdW": -1.2, "HSE06-D3(BJ)": -1.38}, "vibrations": "estimated", "desorption": {"log10_prefactor_per_second_at_400_C": 17.4, "log10_rate_constant_per_second": {"r²SCAN+rVV10": [5.3, 8.0, 9.7], "rev-vdW-DF2": [10.1, 11.7, 12.7], "optB88-vdW": [6.5, 8.9, 10.4], "HSE06-D3(BJ)": [4.7, 7.6, 9.3], "spread": [5.4, 4.1, 3.4]}}}, "fastest_reaction_by_r²SCAN+rVV10_at_400_C": {"equation": "O–H* + MoF₆ → O–MoF₅* + HF", "sort": "exchange of its F with the face's O–H", "lengths_at_its_top_Å": {"O–H, parting": 1.35, "H–F, forming": 1.04, "Mo–O, forming": 2.05}, "reaction_energy_with_the_by_product_in_the_gas_eV": {"r²SCAN+rVV10": -0.54, "rev-vdW-DF2": -0.13, "HSE06-D3(BJ)": -0.61}, "desorption_barrier_of_the_by_product_eV": {"r²SCAN+rVV10": 0.38, "rev-vdW-DF2": 0.26, "optB88-vdW": 0.32, "HSE06-D3(BJ)": 0.19, "spread": "0.19 eV (50%)"}, "vibrations": "calculated and from the clean face and estimated", "log10_prefactor_per_second_at_400_C": 13.2}, "notes_on_the_results": {"doubts": ["D3's coefficients for Mo switch near these structures, by a step of about 0.13 eV for each such atom, so HSE06-D3(BJ)'s values are less sure."]}}}, "comparison": {"about": "These are calculated steps on ideal slabs, and no forecast of whether or where a film grows, even where the methods agree. A rule that we built on such steps called 22 of 50 published cases of selective deposition rightly (44%), where always saying “no selectivity” gets 25. What follows comes from the same states as the rates above. The precursor's uptake is how often an empty site gains it for at least a second. Where the bound molecule stays that long, every collision is assumed to count, less any that a calculated saddle before that state turns back. Otherwise it's the collisions times the chance of its likeliest reaction that leaves its central atom there. It has a range where a product can fall back or carry that atom off, or where the whole molecule, if it ignored its neighbours, would fill most sites but leaves within a second, as the further step that uses that state up takes a second or no time. Where r²SCAN+rVV10 has a by-product leave within that second, its calculated exit is the further step, and gives no range. By our own criterion the inhibitor stays where a lone molecule takes the layer's form within 100 s at 100 Pa, and then can't return to the gas within a second. A form that loses an H to a metal, or an acidic one to a bare metallic nitride's N or a metal's adsorbed O (whose hop to the metal is assumed), stays instead unless it's over 0.2 eV uphill in free energy, with that H adsorbed or gone as H₂ at 0.1 Pa, and always where we lack the H's energy. The layer is then taken to be complete, unless heat removes one of its molecules, or takes one over the top of a scission on a metal (other than a β hydrogen's), within a second, which may only thin it, and the precursor then has no rate. Nor has it where a form that wouldn't last crosses such a top, or loses one of two fragments other than H, sooner than it returns to the gas. Otherwise, where no form stays the surface is taken to be clean, though a few molecules may still break there, and where only another form does, whose layer wasn't calculated, the precursor has no rate. A layer is full by our own cut-off on what a further molecule gains, and a missing molecule's site is as it was before the inhibitor came. Further bonds, cross-links and reactions of a molecule's leftover ligands are left out, and only a few sorts of loss were searched. A form that has given off a by-product is assumed not to return, though on a hydroxylated oxide it might, by taking a neighbouring OH's proton.", "the_inhibitor's_fate": {"TiN(100)": {"note": "These leave out its decomposition, which has no calculated rate.", "r²SCAN+rVV10": ["stays unless it decomposes", "stays unless it decomposes", "stays unless it decomposes"], "rev-vdW-DF2": ["stays unless it decomposes", "stays unless it decomposes", "stays but may not fill its layer"], "optB88-vdW": ["stays unless it decomposes", "stays unless it decomposes", "stays unless it decomposes"]}, "Al₂O₃": {"r²SCAN+rVV10": ["thins or decomposes", "thins or decomposes", "thins or decomposes"], "rev-vdW-DF2": ["reacts too slowly to stay", "thins or decomposes", "thins or decomposes"], "optB88-vdW": ["thins or decomposes", "thins or decomposes", "thins or decomposes"], "HSE06-D3(BJ)": ["thins or decomposes", "thins or decomposes", "thins or decomposes"], "ωB97M-V": ["reacts too slowly to stay", "thins or decomposes", "thins or decomposes"]}}, "log10_of_the_precursor's_uptake_on_TiN(100)_over_that_on_Al₂O₃": {"without the inhibitor": {"r²SCAN+rVV10": [0.0, 0.0, 0.3], "rev-vdW-DF2": [2.0, 2.7], "optB88-vdW": [0.1, 0.7, 1.5]}}, "at_400_C": {"the inhibitor": "By r²SCAN+rVV10, on TiN(100) the inhibitor stays unless it decomposes, and on Al₂O₃ it thins or decomposes. On TiN(100) the layer's form lasts only if the H that it loses is carried off. On TiN(100) no rate is given for the layer's loss by heat. On Al₂O₃ heat removes a better-held molecule of the layer in about 10^-7 s (C₆H₆N* + H* → aniline, +1.1 eV). What that leaves can differ from the calculated gap.", "without the inhibitor": "By r²SCAN+rVV10, on TiN(100) the precursor binds by 5.4 eV and stays, and is assumed to be taken up at every collision, which is an upper limit, as any barrier on its way in is left out. On Al₂O₃ the precursor is taken up by reacting (MoF₆ → MoF₅* + F*, with one of the face's O pulled off it and onto the Mo in the product's settled form, so that the unit has no bond to the face), at very roughly 10^4 s⁻¹. On Al₂O₃ the top is approximate, so the rate is rough. On Al₂O₃ part of that reaction's way has no calculated top, so the rate may be too high. Its calculated uptake is within tenfold on the two by r²SCAN+rVV10 and optB88-vdW, but at least tenfold faster on TiN(100) by rev-vdW-DF2. It's over 1 s⁻¹ on both by all 3 methods."}}, "run_times": {"about": "Measured hours of all the calculations that this pair draws on, most of which other records share. A card is a GPU.", "programs": ["dft", "dft", "PET-MAD-S 1.6.0", "dft-python", "simple-dftd3 1.7"], "r²SCAN+rVV10": {"core_hours": 2088.59}, "rev-vdW-DF2": {"core_hours": 238.99}, "optB88-vdW": {"core_hours": 240.34}, "HSE06-D3(BJ)": {"core_hours": 32.17, "card_hours": 0.25}, "ωB97M-V": {"core_hours": 19.08, "card_hours": 0.22}, "searches, and other runs": {"core_hours": 969.22, "card_hours": 0.36}}}